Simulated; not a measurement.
{"material": "amorphous As₂₄Se₇₆", "nominal_atomic_percent": {"As": 24.0, "Se": 76.0}, "how_its_cells_were_made": "A learned potential (a NEP) cooled 6 melts of about 100 atoms (starting temperature 1200 K) at 0.7 K/ps, under 0.3 GPa, and another, PET-MAD, annealed them. VASP, in r²SCAN+rVV10 without spin, then relaxed each glass's atoms and volume at 0 K. The melts were cooled under a load, which was chosen to bring six trial glasses near their measured densities. So fast a quench leaves more disorder than a real glass has, and the composition may really crystallise or unmix.", "cell": "Number 6 of 6. One cell's values scatter about the glass's.", "atoms_in_the_cell": {"As": 24, "Se": 76}, "structure": {"method": "A learned potential's quench, last relaxed in r²SCAN+rVV10 by our DFT code.", "cubic_cell_side_angstrom": 14.401, "positions_angstrom": {"As": [[8.31, 1.9, 5.82], [2.13, 11.03, 7.13], [5.74, 11.14, 4.0], [5.14, 3.36, 4.41], [14.34, 10.04, 0.44], [13.73, 6.72, 1.83], [4.12, 6.23, 6.6], [3.82, 9.64, 1.93], [6.16, 10.15, 11.28], [6.31, 2.01, 14.11], [3.48, 4.83, 10.08], [2.33, 8.35, 4.4], [11.34, 12.67, 3.73], [3.4, 8.91, 12.92], [13.52, 3.22, 4.93], [13.81, 8.47, 8.61], [8.51, 12.85, 1.58], [8.99, 10.25, 4.04], [1.15, 2.11, 1.72], [1.24, 4.0, 6.68], [12.57, 3.43, 14.31], [9.06, 6.03, 12.79], [1.86, 9.97, 10.42], [2.74, 3.35, 13.21]], "Se": [[6.63, 4.98, 10.59], [12.28, 4.01, 10.82], [10.43, 3.06, 6.37], [7.5, 3.92, 4.8], [10.34, 11.12, 10.97], [1.52, 13.13, 11.52], [11.96, 11.55, 12.58], [4.42, 3.24, 0.55], [10.29, 2.66, 14.01], [9.61, 12.28, 7.76], [9.36, 6.9, 5.44], [4.72, 8.2, 11.01], [2.53, 12.74, 3.95], [4.37, 7.84, 0.49], [5.52, 14.16, 13.64], [5.09, 0.12, 2.81], [0.37, 13.79, 13.47], [9.27, 3.83, 1.35], [9.36, 8.5, 12.72], [9.49, 6.13, 0.74], [6.91, 9.01, 4.02], [14.05, 10.63, 9.66], [5.15, 14.21, 11.35], [11.17, 13.68, 13.32], [0.33, 8.05, 13.5], [3.01, 13.1, 6.21], [6.7, 5.8, 12.82], [5.15, 1.04, 4.99], [10.48, 13.17, 9.72], [6.99, 1.32, 1.91], [13.92, 9.1, 6.26], [4.24, 3.8, 6.6], [13.24, 4.63, 6.87], [11.44, 11.02, 6.96], [1.27, 4.24, 0.47], [1.72, 7.94, 9.1], [3.65, 9.41, 6.14], [2.82, 5.62, 12.23], [6.66, 8.58, 7.9], [13.09, 12.71, 6.75], [2.16, 11.0, 0.72], [7.12, 2.19, 7.89], [12.63, 7.15, 14.1], [2.17, 0.57, 0.09], [0.57, 1.71, 6.25], [7.79, 12.3, 4.59], [1.17, 4.36, 4.17], [13.46, 12.46, 2.45], [3.4, 11.37, 9.13], [7.39, 13.86, 10.45], [11.95, 14.27, 5.4], [13.28, 2.41, 12.22], [5.13, 3.15, 10.72], [6.49, 6.37, 7.03], [9.64, 10.72, 1.7], [0.52, 13.94, 3.51], [10.31, 2.95, 10.08], [0.75, 14.33, 9.63], [10.99, 1.71, 8.2], [1.51, 3.41, 9.7], [13.77, 9.05, 2.57], [11.98, 5.91, 3.24], [10.21, 14.35, 2.48], [4.02, 6.63, 4.21], [2.53, 1.34, 9.12], [8.02, 8.14, 9.76], [8.9, 13.39, 13.62], [5.53, 11.35, 1.56], [10.28, 6.31, 7.55], [10.99, 7.92, 4.14], [13.21, 1.66, 1.44], [4.46, 11.07, 12.78], [6.69, 14.29, 8.28], [7.35, 9.53, 13.32], [10.22, 8.26, 8.83], [0.54, 7.08, 5.48]]}}, "density": {"method": "The volume that VASP's r²SCAN+rVV10 gave after the learned potential's quench.", "known_error": "It was about 4% under the measured density in 32 chalcogenide glasses and films.", "g_per_cm3": 4.34}, "thermal_conductivity": {"method": "Calculated by the harmonic theory of Allen and Feldman, in r²SCAN+rVV10 without spin, by our plane-wave PAW DFT code. That relaxed the cell's atoms again at its volume, to 0.003 eV/Å, and found its force constants by perturbation theory, at 300 eV and Γ. They were interpolated to 4×4×4 wavevectors, with the long-ranged forces of the Born charges. A mode's diffusivity sums its couplings to the others by the heat flux, and we gave that sum's delta function a Gaussian's standard deviation of 0.37 meV, which is four spacings of the lower half of the modes. The modes have Bose–Einstein statistics, and the structure is frozen at every temperature. Anharmonicity, the long free paths of sound waves, any electrons' heat and a film's interfaces are left out.", "known_error": "It usually reads low, and it failed its check on changes. For about 35 chalcogenide glasses and films at room temperature, it gave a median of about 0.75 of the measured value, and 0.6 to 1.15 for eight in ten. Most bulk selenides read about 0.7, as did Ge₂Sb₂Te₅, the best-measured film, while one laboratory's films and two Te-rich glasses mostly read high. It followed the changes among bulk Ge–Ga–Se glasses, but among like tellurides it did worse than assuming none. Other temperatures are unchecked, and many such glasses soften or crystallise below 600 K.", "at_300_k_w_per_m_k": 0.13, "along_x_y_and_z_at_300_k_w_per_m_k": [0.144, 0.11, 0.137], "by_temperature_w_per_m_k": {"100 K": 0.118, "150 K": 0.125, "200 K": 0.128, "250 K": 0.13, "300 K": 0.13, "400 K": 0.131, "500 K": 0.132, "600 K": 0.132}}, "dielectric_response": {"method": "Perturbation theory in r²SCAN+rVV10 by our DFT code, on one shifted k-point, with the ions' part from the harmonic modes at Γ. One soft mode can dominate that part in a cell.", "known_error": "These weren't checked against measurements, and defect levels in a quenched cell's gap can inflate them. In 99 chalcogenide cells the electronic constant was a median 6% above that of a method in VASP, and the static one 9%. In this cell, the program warned that the k-points may be too few for this response.", "electronic_dielectric_constant": 7.99, "static_dielectric_constant": 11.5, "mean_born_charges_e": {"As": 1.77, "Se": -0.56}}, "run_times": ["r²SCAN+rVV10 relaxation, perturbation theory with a field and Allen–Feldman sums in our DFT code (100 atoms): 1,218 s on 16 vCPUs (AMD EPYC)."]}